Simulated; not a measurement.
{"formula": "CaAl2O(BO3)2", "space_group": "R32", "property": "band gap", "method": {"name": "HSE06, without phonons or spin–orbit coupling, but for the values that name the coupling", "program": "dft"}, "notes": ["Coordinates of k are in the reciprocal axes of the conventional cell."], "caution": "The crystal's structure or ground state is in some doubt; see the notes after the results.", "values": {"band_gap_eV": 6.51, "gap_type": "indirect, but nearly direct", "valence_top_at": "zone-boundary point k = (0.5, 0, 0.5)", "conduction_bottom_at": "Γ", "least_direct_gap_eV": 6.52, "least_direct_gap_at": "Γ", "band_gap_with_spin_orbit_eV": 6.5}, "structure": {"cell": {"a": 4.802, "c": 23.599}, "sites": [["Ca", "3a", 0, 0, 0], ["Al", "6c", 0, 0, 0.4289], ["B", "6c", 0, 0, 0.2675], ["O", "3b", 0, 0, 0.5], ["O", "18f", 0.0314, 0.4011, 0.9362]], "relaxed_in": "r²SCAN", "starting_structure": "a calculated one from the Open Quantum Materials Database"}, "ground_state": {"method": "r²SCAN", "program": "dft", "energy_above_hull_meV_per_atom": 28, "band_gap_eV": 5.38, "magnetic_order": "none"}, "notes_on_the_results": {"notes": ["The gap with spin–orbit coupling is HSE06's, less the 0.01 eV that the coupling takes from the gap in r²SCAN on this structure.", "The remaining notes are on the crystal's structure and ground state.", "Another structure of this formula, one from the Materials Project in space group R-3c, lies 8 meV per atom below the crystal."], "on_the_method": {"known_error": "In our tests on 19 crystals other than halides to which it gave over 6 eV, HSE06 missed the measured gap, mostly an edge of absorption, by 0.65 eV on average, and was usually too narrow."}}, "run_times": {"this_property": ["HSE06 single point with band energies (12 atoms, 32 k-points, bands at 2 k-points): 14 s on 16 vCPUs (AMD EPYC).", "r²SCAN+SOC single point with band energies (12 atoms, 64 k-points, with a search for the band edges over many further k-points): 14 s on 16 vCPUs (AMD EPYC).", "Together these used 7.5 vCPU-minutes.", "Of these, the runs added for a study of the band edges with spin–orbit coupling (methods run: r²SCAN+SOC) used 3.7 vCPU-minutes.", "A calculation may also rest on runs that weren't added for it."]}}